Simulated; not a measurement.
{"formula": "KNaAmF6", "space_group": "P-1", "property": "Bader charges", "method": {"name": "r²SCAN, with Bader's analysis of the density", "program": "our DFT code", "known_error": "In our tests on over 100 crystals, our DFT code's and VASP's mean charges of an element differed by 0.01 e in the median, and by about 0.3 e at most, in perchlorates, where our DFT code's match a calculation with all the electrons."}, "notes": ["A Bader charge is not an oxidation state: in a salt it's usually smaller, and in an alloy it also counts how the atoms share the space.", "Our own script averages the atoms' charges, and gives any maximum of the density on a bond between two like atoms of a non-metal or metalloid to those atoms.", "The values leave out spin–orbit coupling.", "The remaining notes are on the crystal's structure and ground state.", "Nearly all the compounds of Am from which the hull is built are copies of like elements' compounds, so a missing competing phase is likelier than usual.", "A partly filled 5f shell has several states in r²SCAN, and a calculation can end in one that is up to 0.1 eV per atom above the lowest, with another gap and another ranking of the magnetic orders. An order of the 5f electrons can distort a crystal far more here than it really does: in our tests it strained a cubic one by 3.5%. In our tests against measurement, r²SCAN bound trivalent americium too weakly, by about 0.8 eV for each Am atom, and tetravalent by 0.4. So it can make americium divalent where it really isn't.", "r²SCAN puts the filled 5f levels of americium too high and the empty ones too low, so the real gap may be much wider than r²SCAN's, as it was by 1.5 to 2 eV in our tests of three dioxides.", "r²SCAN can choose the wrong magnetic order, or give one to a crystal that really has none."], "caution": "The crystal's structure or ground state is in some doubt; see the notes after the results.", "structure": {"cell": {"a": 6.134, "b": 6.2, "c": 7.707, "alpha": 89.42, "beta": 89.68, "gamma": 60.43}, "sites": [["K", "2i", 0.1705, 0.1595, 0.3892], ["Na", "2i", 0.4935, 0.5073, 0.7817], ["Am", "2i", 0.1617, 0.1773, 0.8788], ["F", "2i", 0.0857, 0.8236, 0.8982], ["F", "2i", 0.1225, 0.7636, 0.3173], ["F", "2i", 0.1822, 0.4301, 0.0978], ["F", "2i", 0.236, 0.3783, 0.673], ["F", "2i", 0.3911, 0.8854, 0.6889], ["F", "2i", 0.4372, 0.8697, 0.087]], "relaxed_in": "r²SCAN", "starting_structure": "a guess, made by putting other elements into another crystal's structure, with its cell estimated from like compounds, by learned potentials and a fit to DFT's volumes"}, "values": {"mean_charges_e": {"K": 0.9, "Na": 0.91, "Am": 2.72, "F": -0.76}, "mean_basin_volumes_Å3": {"K": 18.4, "Na": 8.6, "Am": 14.0, "F": 14.2}}, "ground_state": {"method": "r²SCAN", "program": "our DFT code", "energy_above_hull_meV_per_atom": 10, "magnetic_order": "ferromagnetic", "kind_of_order_is_decided_in_this_method": false}, "notes_on_the_results": {"notes": ["The remaining notes are on the crystal's structure and ground state.", "The crystal's relaxation began in space group P-3 with 18 atoms in the primitive cell, and didn't keep that symmetry.", "The ground state's moments on americium are the spins alone, without the orbital moments that spin–orbit coupling brings. The real moments on americium, and their order, may be quite different, or they may vanish.", "The magnetic order is undecided, since the lowest states are too close to rank with confidence."]}, "run_times": {"this_property": ["Our DFT code, r²SCAN single point with Bader charges (18 atoms, 168 k-points, spin-polarised): 45 s on 16 vCPUs (AMD EPYC)."]}}